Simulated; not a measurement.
{"formula": "Na2TlInI6", "space_group": "R3", "property": "electric field gradients and quadrupole couplings", "method": {"name": "r²SCAN+rVV10", "program": "dft", "known_error": "In our tests on 74 crystals, 83 quadrupole couplings of various elements lay typically 10% from the measured ones, and within 25% four times in five, though small ones can be far off."}, "notes": ["The gradients are for atoms at rest. Vzz is the tensor's principal value of largest size. A coupling is the size of eQVzz/h, for the isotope's tabulated quadrupole moment Q (Stone, IAEA, INDC(NDS)-0833, 2021). A site's number counts its element's sites in the structure's order.", "Spin–orbit coupling is left out, which can move the gradients at and beside Tl, In and I. In our tests it moved some heavy elements' by next to nothing, and Bi's in Bi₂Se₃ by over half.", "We haven't compared a gradient at Tl with measurement, so the known error doesn't cover it.", "The remaining notes are on the crystal's structure and ground state.", "Without spin–orbit coupling, the gap in r²SCAN+rVV10 of a halide of Tl or Pb is typically about 10% too narrow.", "With spin–orbit coupling a gap in r²SCAN+rVV10 is usually too narrow, so it needn't be nearer the real one than the gap without."], "values": {"sites": {"Na1": {"Vzz_1e21_V_per_m2": 0.154, "asymmetry": 0.0, "isotope": "23Na", "quadrupole_coupling_size_MHz": 0.386, "highest_NQR_line_MHz": 0.193}, "Na2": {"Vzz_1e21_V_per_m2": -0.063, "asymmetry": 0.0, "isotope": "23Na", "quadrupole_coupling_size_MHz": 0.16, "highest_NQR_line_MHz": 0.08}, "Tl": {"Vzz_1e21_V_per_m2": 1.17, "asymmetry": 0.0}, "In": {"Vzz_1e21_V_per_m2": -0.193, "asymmetry": 0.0, "isotope": "115In", "quadrupole_coupling_size_MHz": 3.61, "highest_NQR_line_MHz": 0.601}, "I1": {"Vzz_1e21_V_per_m2": 41.1, "asymmetry": 0.31, "Vzz_axis": "towards a neighbouring In", "isotope": "127I", "quadrupole_coupling_size_MHz": 684, "highest_NQR_line_MHz": 201}, "I2": {"Vzz_1e21_V_per_m2": 35.5, "asymmetry": 0.28, "Vzz_axis": "towards a neighbouring In", "isotope": "127I", "quadrupole_coupling_size_MHz": 590, "highest_NQR_line_MHz": 174}}}, "structure": {"cell": {"a": 7.869, "c": 21.815}, "sites": [["Na", "3a", 0, 0, 0], ["Na", "3a", 0, 0, 0.4849], ["Tl", "3a", 0, 0, 0.1817], ["In", "3a", 0, 0, 0.6702], ["I", "9b", 0.0028, 0.3106, 0.7451], ["I", "9b", 0.0282, 0.7173, 0.5882]], "relaxed_in": "r²SCAN+rVV10", "starting_structure": "a calculated one from the Alexandria database"}, "ground_state": {"method": "r²SCAN+rVV10", "program": "dft", "energy_above_hull_meV_per_atom": 53, "magnetic_order": "none"}, "notes_on_the_results": {"notes": ["By Löwdin's projections, I1's p orbital along the axis of Vzz holds 1.58 electrons, and the two across it 1.90 each on average; I2's p orbital along the axis of Vzz holds 1.59 electrons, and the two across it 1.88 each on average. These counts move charge from anions to cations, so they compare only between sites with like neighbours, and to about 0.03 electron. In our tests such counts followed large changes of a gradient, but not always those of about 10%."]}, "run_times": {"this_property": ["r²SCAN+rVV10 single point with electric field gradients (10 atoms, 100 k-points): 30 s on 4 vCPUs (Intel Xeon).", "r²SCAN+rVV10 single point (10 atoms, 100 k-points): 75 s on 4 vCPUs (Intel Xeon).", "Together these used 7.0 vCPU-minutes."]}}